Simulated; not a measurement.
{"formula": "UPdSn", "space_group": "P6_3/mmc", "property": "orbital make-up of the electronic states", "method": {"name": "r²SCAN, with Löwdin's projections of the states", "program": "our DFT code", "known_error": "In our tests on 61 crystals, our DFT code and VASP agreed within 0.05 eV on a centre and 1 point on a share nine times in ten, but another choice of orbitals often changes a share by 10 to 60% of itself, and typically moves a centre by 0.1 eV, or by 0.3 for an early metal's d and 0.7 for a metal's p."}, "notes": ["Our DFT code projects the states on free atoms' orbitals, made orthogonal by Löwdin's method, and our own script averages over energy, so counts and shares are approximate.", "A shell's centre is the mean energy of the middle 80% of its filled states, over all its element's atoms, and its marks are the means around their 10% and 90% points. Its count includes its share of the bonds, so a formally empty shell has one too.", "Energies are from the Fermi level, and states are counted down to −12 eV, or −17 for U 6d, Sn 5s and Sn 5p. A shell may have gaps between its marks, so its centre is a mean and needn't be a level. Weight in a distant band can pull a mark far out, and the centre too.", "In reality the 5f states of U are much changed by spin–orbit coupling and by correlation, which are left out, so their figures are only a rough guide.", "Densities of states are of both spins, and are converged to about 5%, except beside narrow peaks and in dips. Those at the Fermi level are averaged over about 0.1 eV, so beside a steep edge they take in its tail.", "The rest of the states lies in shells that aren't named, such as most elements' outer s, or in no orbital, as between the atoms. Most metals' empty p shells aren't projected on, so their neighbours' counts and shares take in part of that weight.", "The d shell of U is wide enough to take in part of the neighbours' states, so its weight in the filled states and at the Fermi level can be too high.", "These states are calculated without spin–orbit coupling, which would split Sn 5p.", "The remaining notes are on the crystal's structure and ground state.", "A partly filled 5f shell has several states in r²SCAN, and a calculation can end in one that is up to 0.1 eV per atom above the lowest, with another gap and another ranking of the magnetic orders. In our tests, r²SCAN's volumes for metals with moments on uranium ran from 4% too small to 7% too large.", "DFT can miss strong correlation in the 5f bands of uranium, so the real states at the Fermi level may be quite different.", "r²SCAN can give a metal moments that are too large, or that the real one lacks, and can choose the wrong order."], "caution": "The crystal's structure or ground state is in some doubt; see the notes after the results.", "structure": {"cell": {"a": 4.948, "c": 5.916}, "sites": [["U", "2a", 0, 0, 0], ["Pd", "2c", "1/3", "2/3", 0.25], ["Sn", "2d", "1/3", "2/3", 0.75]], "relaxed_in": "r²SCAN", "starting_structure": "a calculated one from the Materials Project"}, "values": {"filled_shells": {"U 6d": {"electrons_per_atom": 2.8, "centre_eV": -3.06, "lower_mark_eV": -7.1, "upper_mark_eV": -0.8}, "U 5f": {"electrons_per_atom": 3.0, "centre_eV": -0.9, "lower_mark_eV": -2.5, "upper_mark_eV": -0.3}, "Pd 4d": {"electrons_per_atom": 9.2, "centre_eV": -3.53, "lower_mark_eV": -4.6, "upper_mark_eV": -2.1}, "Sn 5s": {"electrons_per_atom": 1.2, "centre_eV": -7.91, "lower_mark_eV": -8.9, "upper_mark_eV": -3.4}, "Sn 5p": {"electrons_per_atom": 2.5, "centre_eV": -3.01, "lower_mark_eV": -5.0, "upper_mark_eV": -0.8}}, "states_at_the_fermi_level_per_eV_per_atom": 0.46, "mean_states_per_eV_per_atom_in_ranges_from_the_fermi_level": {"−1.5 to 0 eV": 0.95, "−0.3 to 0 eV": 0.47, "0 to 0.3 eV": 0.67, "0 to 1.5 eV": 1.63}, "shares_at_the_fermi_level_percent": {"U 5f": 57, "U 6d": 15, "Sn 5p": 13, "Pd 4d": 11, "Sn 5s": 1, "the rest": 4}, "states_at_the_fermi_level_per_eV_per_atom_of_its_element": {"U 6d": 0.2, "U 5f": 0.78, "Pd 4d": 0.15, "Sn 5s": 0.017, "Sn 5p": 0.17}}, "ground_state": {"method": "r²SCAN", "program": "our DFT code", "energy_above_hull_meV_per_atom": 0, "magnetic_order": "antiferromagnetic"}, "notes_on_the_results": {"notes": ["Within 1.5 eV of the Fermi level the density of states, per eV and atom and averaged over about 0.1 eV, is highest (3.74) at +1.30 eV. Within 1.5 eV of the Fermi level it is lowest (0.46) at the Fermi level.", "The remaining notes are on the crystal's structure and ground state.", "The ground state's moments on uranium are the spins alone, without the orbital moments that spin–orbit coupling brings. The real moments on uranium, and their order, may be quite different, and in many such metals they vanish."]}, "run_times": {"this_property": ["Our DFT code, r²SCAN single point with density of states (12 atoms, 168 k-points, 1,144-point k-mesh for the density of states, spin-polarised): 82 s on 16 vCPUs (AMD EPYC)."]}}